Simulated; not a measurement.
{"formula": "C32H28MnO10", "space_group": "P-1", "property": "band gap and magnetic moments under pressure", "method": {"name": "r²SCAN+rVV10, from cells of slightly less and more volume with the shape and atoms relaxed, at 0 K", "program": "dft", "known_error": "In our tests of r²SCAN on nine mostly stiff crystals without moments, the gap's dE/d ln V was on average 1.0 eV from the measured one and its dE/dP 7 meV per GPa, though a soft crystal's error per GPa can be many times that, and those tests say nothing of a magnet's slopes."}, "notes": ["Its molecules, chains or layers are only weakly bound to one another, so the modulus, and any slope per GPa, is rough.", "The remaining notes are on the crystal's structure and ground state.", "Without a U, the gap in r²SCAN+rVV10 of a compound with moments on an open d shell can be several times too narrow.", "r²SCAN+rVV10 can choose the wrong magnetic order, or give one to a crystal that really has none."], "values": {"gap_slope_with_pressure_meV_per_GPa": -269, "gap_slope_with_log_volume_eV": 3.87, "least_direct_gap_slope_with_log_volume_eV": 3.87, "log_moment_slope_with_log_volume": -0.01, "hydrostatic_bulk_modulus_GPa": 14.4}, "structure": {"cell": {"a": 4.534, "b": 11.43, "c": 13.366, "alpha": 90.19, "beta": 96.56, "gamma": 99.38}, "sites": [["Mn", "1a", 0, 0, 0], ["H", "2i", -0.033, 0.558, 0.9075], ["H", "2i", 0.0053, 0.0622, 0.7347], ["H", "2i", 0.1532, 0.7985, 0.3962], ["H", "2i", 0.1092, 0.6933, 0.9788], ["H", "2i", 0.1763, 0.5187, 0.7628], ["H", "2i", 0.2472, 0.1781, 0.1318], ["H", "2i", 0.2343, 0.6802, 0.1576], ["H", "2i", 0.2978, 0.2376, 0.494], ["H", "2i", 0.3461, 0.6317, 0.9031], ["H", "2i", 0.2831, 0.0514, 0.4224], ["H", "2i", 0.381, 0.8453, 0.5898], ["H", "2i", 0.3979, 0.5386, 0.284], ["H", "2i", 0.4898, 0.109, 0.0937], ["H", "2i", 0.4923, 0.9679, 0.6763], ["C", "2i", 0.0101, 0.325, 0.2654], ["C", "2i", 0.0459, 0.5347, 0.6032], ["C", "2i", 0.0492, 0.2274, 0.6559], ["C", "2i", 0.0829, 0.5735, 0.706], ["C", "2i", 0.0796, 0.3914, 0.4713], ["C", "2i", 0.1161, 0.4247, 0.5741], ["C", "2i", 0.115, 0.6441, 0.9095], ["C", "2i", 0.1356, 0.1495, 0.7285], ["C", "2i", 0.1556, 0.2561, 0.3387], ["C", "2i", 0.1845, 0.2883, 0.4383], ["C", "2i", 0.2148, 0.3416, 0.6506], ["C", "2i", 0.3931, 0.1827, 0.7966], ["C", "2i", 0.4272, 0.0969, 0.3691], ["C", "2i", 0.4394, 0.7044, 0.2086], ["C", "2i", 0.47, 0.3742, 0.7201], ["C", "2i", 0.4907, 0.0966, 0.8716], ["O", "2i", -0.0111, 0.2837, 0.1694], ["O", "2i", 0.2461, 0.8811, 0.0838], ["O", "2i", 0.2604, 0.1631, 0.3002], ["O", "2i", 0.3163, 0.1487, 0.0719], ["O", "2i", 0.3027, 0.0032, 0.8844]], "relaxed_in": "r²SCAN+rVV10", "starting_structure": "a measured one from the Crystallography Open Database"}, "ground_state": {"method": "r²SCAN+rVV10", "program": "dft", "energy_above_hull_meV_per_atom": 194, "band_gap_eV": 1.46, "magnetic_order": "antiferromagnetic"}, "notes_on_the_results": {"notes": ["With 2% less and more volume (steps of 0.02 in ln V), and the shape and atoms relaxed, in the same magnetic order, the pressure changes by +0.31 and −0.27 GPa, which is a bulk modulus of 14.4 GPa. Each 1% of volume changes a by 0.41%, b by 0.22% and c by 0.25%, and the angles too.", "The r²SCAN+rVV10 gap changes by −77 meV when squeezed and by +77 meV when stretched, so dE/d ln V is 3.87 eV and dE/dP is −268.5 meV per GPa.", "The gap stays direct, so the least direct gap has nearly the same slope.", "The integral of the spin density's size, which is 0.07 μB per atom, changes by +0.01% when squeezed and by −0.02% when stretched, so d ln m/d ln V is −0.01.", "The remaining notes are on the crystal's structure and ground state.", "Its volume ends 5% smaller than in the measured structure from which it began. The calculation leaves out thermal and zero-point expansion."]}, "run_times": {"this_property": ["r²SCAN+rVV10 relaxation in a fixed cell, 11 runs (142 atoms, 36 k-points, spin-polarised): from 4.0 min (5 steps) to 10 min (10 steps) on 16 vCPUs (AMD EPYC), summing to 79 min.", "r²SCAN+rVV10 single point with band energies, 3 runs (142 atoms, 36 k-points, bands at 42 k-points, spin-polarised): 2.0 to 3.0 min each on 16 vCPUs (AMD EPYC), summing to 7.7 min.", "Together these used 23 vCPU-hours."]}}